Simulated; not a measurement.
{"formula": "HgCd3Te4", "space_group": "P-4m2", "property": "dielectric response", "method": {"name": "r²SCAN perturbation theory for the field, and r²SCAN+rVV10 finite displacements for the vibrations, at 0 K", "program": "dft", "known_error": "In our tests against measurements, in r²SCAN, electronic permittivities of main-group and closed-shell compounds were typically 4% too high (65 crystals), and static ones under 20 were 4% off (85, mostly measured at room temperature)."}, "notes": ["In our tests on crystals that have gaps under 1.5 eV and no Pb or Bi, the electronic permittivity was up to 40% off.", "The indices and the reflectance, at normal incidence, hold well below the gap and above the vibrations, and the polarisability is by Clausius and Mossotti's relation. A single permittivity is a mean over directions, and the single index and the reflectance follow from the mean electronic permittivity. The principal indices are listed lowest first, and the birefringence is their spread.", "Tensors have x along a and y in the plane of a and b, and a Born tensor is that of the atom at its site's listed position, with a row for each direction of the field. An element's sites are numbered in the structure's order.", "The listed frequencies are harmonic, at Γ and transverse, with each degenerate set given once. Stability away from Γ wasn't calculated.", "The static permittivity is for a cell that keeps its shape, so it leaves out any part from a piezoelectric strain.", "The remaining notes are on the crystal's structure and ground state.", "The ground state's two gaps alone don't show whether spin–orbit coupling has inverted the bands.", "Without spin–orbit coupling, a narrow gap in r²SCAN+rVV10 of a compound of Sb, Te, Hg or Tl can be too wide as well as too narrow.", "With spin–orbit coupling a gap in r²SCAN+rVV10 is usually too narrow, unless the bands are inverted, so it needn't be nearer the real one than the gap without."], "caution": "Some of these results are doubtful; see the notes after them.", "values": {"static_permittivity": 13.0, "electronic_permittivity": 8.76, "ionic_permittivity": 4.27, "refractive_index": 2.96, "principal_refractive_indices": [2.938, 2.97, 2.97], "birefringence": 0.032, "reflectance_below_the_gap": 0.245, "electronic_polarisability_Å3_per_formula_unit": 47.7, "static_permittivity_tensor": [[13.4, 0, 0], [0, 13.4, 0], [0, 0, 12.3]], "electronic_permittivity_tensor": [[8.82, 0, 0], [0, 8.82, 0], [0, 0, 8.63]], "born_charges_e": [{"site": "Hg", "mean": 2.74, "tensor": [[2.9, 0, 0], [0, 2.9, 0], [0, 0, 2.42]]}, {"site": "Cd1", "mean": 2.31, "tensor": [[2.23, 0, 0], [0, 2.23, 0], [0, 0, 2.46]]}, {"site": "Cd2", "mean": 2.25, "tensor": [[2.27, 0, 0], [0, 2.16, 0], [0, 0, 2.31]]}, {"site": "Te1", "mean": -2.42, "tensor": [[-2.31, 0, 0], [0, -2.65, 0], [0, 0, -2.29]]}, {"site": "Te2", "mean": -2.35, "tensor": [[-2.3, 0, 0], [0, -2.3, 0], [0, 0, -2.46]]}], "infrared_active_frequencies_cm-1": [21, 31, 32, 66, 113, 120, 136, 142, 145, 148, 151], "permittivity_that_each_adds": [0.64, 0.0, 0.0, 0.04, 0.25, 1.27, 0.8, 1.0, 0.03, 0.11, 0.13], "other_optical_frequencies_cm-1": [75, 130, 157], "highest_polar_longitudinal_frequency_cm-1": 163}, "structure": {"cell": {"a": 4.611, "c": 13.03}, "sites": [["Hg", "1a", 0, 0, 0], ["Cd", "1d", 0, 0, 0.5], ["Cd", "2f", 0.5, 0.5, 0.2501], ["Te", "2g", 0, 0.5, 0.1256], ["Te", "2g", 0, 0.5, 0.625]], "relaxed_in": "r²SCAN+rVV10", "starting_structure": "a calculated one from the Alexandria database"}, "ground_state": {"method": "r²SCAN+rVV10", "program": "dft", "energy_above_hull_meV_per_atom": 3, "magnetic_order": "none"}, "notes_on_the_results": {"notes": ["The least direct gap is only 0.71 eV in r²SCAN, whose gaps are usually too narrow, so the electronic permittivity and the figures that follow from it may be too large. In our tests r²SCAN's ε∞ was 7% above measurement in GaAs, but 29% in Cu₂O, whose band edge has d states.", "Of the 4.27 that the ions add to the mean permittivity, 1.27 comes from the vibration at 120 cm⁻¹ (kinetic energy 70% Te and 25% Hg), 1.00 from that at 142 cm⁻¹ (51% Te and 48% Cd) and 0.80 from that at 136 cm⁻¹ (63% Cd and 36% Te). The lowest vibration that adds 0.1 or more is at 21 cm⁻¹ (54% Hg, 28% Te and 18% Cd), and adds 0.64. The polar vibrations' mean frequency, weighted by what each adds and taken over inverse squares, is 50 cm⁻¹.", "The lowest optical vibration's kinetic energy is 54% Hg, 28% Te and 18% Cd, and the highest one's 52% Cd and 48% Te.", "Spin–orbit coupling may invert the bands, and these values, which leave it out, could then be far off."]}, "run_times": {"this_property": ["r²SCAN+rVV10 finite-difference Γ-point phonons with their ground state (8 atoms, 128 k-points): 71 s on 16 vCPUs (AMD EPYC).", "r²SCAN DFPT permittivity and Born charges with their ground state (8 atoms, 128 k-points, further k-points of its own for the field's response): 31 s on 16 vCPUs (AMD EPYC).", "Together these used 27 vCPU-minutes."]}}